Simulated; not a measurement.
{"formula": "Sc4Se3S2", "space_group": "C2/m", "property": "orbital make-up of the electronic states", "method": {"name": "r²SCAN, with Löwdin's projections of the states", "program": "our DFT code", "known_error": "In our tests on 61 crystals, our DFT code and VASP agreed within 0.05 eV on a centre and 1 point on a share nine times in ten, but another choice of orbitals often changes a share by 10 to 60% of itself, and typically moves a centre by 0.1 eV, or by 0.3 for an early metal's d and 0.7 for a metal's p."}, "notes": ["Our DFT code projects the states on free atoms' orbitals, made orthogonal by Löwdin's method, and our own script averages over energy, so counts and shares are approximate.", "A shell's centre is the mean energy of the middle 80% of its filled states, over all its element's atoms, and its marks are the means around their 10% and 90% points. Its count includes its share of the bonds, so a formally empty shell has one too.", "Energies are from the Fermi level, and states are counted down to −17 eV. A shell may have gaps between its marks, so its centre is a mean and needn't be a level. Weight in a distant band can pull a mark far out, and the centre too.", "Densities of states are of both spins, and are converged to about 5%, except beside narrow peaks and in dips. Those at the Fermi level are averaged over about 0.1 eV, so beside a steep edge they take in its tail.", "The rest of the states lies in shells that aren't named, such as most elements' outer s, or in no orbital, as between the atoms. Most metals' empty p shells aren't projected on, so their neighbours' counts and shares take in part of that weight.", "The d shell of Sc is wide enough to take in part of the neighbours' states, so its weight in the filled states and at the Fermi level can be too high.", "These states are calculated without spin–orbit coupling, which would split Se 4p."], "structure": {"cell": {"a": 12.704, "b": 3.807, "c": 9.387, "beta": 121.43}, "sites": [["Sc", "4i", 0.2068, 0, 0.3174], ["Sc", "4i", 0.4061, 0, 0.1097], ["Se", "2a", 0, 0, 0], ["Se", "4i", 0.196, 0, 0.7941], ["S", "4i", 0.3929, 0, 0.6085]], "relaxed_in": "r²SCAN", "starting_structure": "a calculated one from the Alexandria database"}, "values": {"filled_shells": {"Sc 3d": {"electrons_per_atom": 1.8, "centre_eV": null, "lower_mark_eV": null, "upper_mark_eV": -0.3}, "Se 4p": {"electrons_per_atom": 4.8, "centre_eV": -4.69, "lower_mark_eV": -6.3, "upper_mark_eV": -3.2}, "S 3p": {"electrons_per_atom": 4.8, "centre_eV": -4.39, "lower_mark_eV": -5.8, "upper_mark_eV": -3.2}}, "states_at_the_fermi_level_per_eV_per_atom": 0.42, "mean_states_per_eV_per_atom_in_ranges_from_the_fermi_level": {"−1.5 to 0 eV": 0.15, "−0.3 to 0 eV": 0.33, "0 to 0.3 eV": 0.56, "0 to 1.5 eV": 1.02}, "shares_at_the_fermi_level_percent": {"Sc 3d": 86, "Se 4p": 5, "S 3p": 3, "the rest": 6}, "states_at_the_fermi_level_per_eV_per_atom_of_its_element": {"Sc 3d": 0.81, "Se 4p": 0.06, "S 3p": 0.065}}, "ground_state": {"method": "r²SCAN", "program": "our DFT code", "energy_above_hull_meV_per_atom": 37, "magnetic_order": "none"}, "notes_on_the_results": {"notes": ["Part of Sc 3d lies far down, among the s bands, which pull its lower mark down to −9.7 eV, and can pull its centre too, which comes out at −3.84 eV, so neither is given as a value.", "Within 1.5 eV of the Fermi level the density of states, per eV and atom and averaged over about 0.1 eV, is highest (1.86) at the upper end of that range. Unaveraged, it is under 0.002, as in a gap or a very light band, from about −2.33 to −1.03 eV."]}, "run_times": {"this_property": ["Our DFT code, r²SCAN single point with density of states (9 atoms, 10×10×10 k-mesh, 19×19×19 k-mesh for the density of states): 77 s on 16 vCPUs (AMD EPYC)."]}}